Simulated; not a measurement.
{"series": "Ions by the loss of X from NX2, in the gas", "what_changes": "the ligand X", "about": "These values are gathered from the members' own records, and the series may have further members that aren't given here. A pair of members is compared in the methods that have both. The methods disagree on it if two put it in opposite orders, each by more than any stated margin, and it's otherwise too close to tell if one is within that margin. Signs are counted likewise. A percentage is null where the mean size is within the margin. Agreement between methods doesn't show that they're right.", "quantities": [{"quantity": "the threshold at 0 K of dissociative attachment, with the electron on what is lost, in eV", "methods_and_checks": ["A threshold is the least energy that an electron has to bring for the parts at rest, with no barrier or resonance calculated, and a negative one means that the step gives out energy. Single points in PySCF, in a triple-zeta basis with diffuse functions (quadruple zeta for CCSD(T)), on ωB97X-D3(BJ) structures, with a shared spin–orbit shift and, unless the value is vertical, zero-point energy. A member may never have been made. Each ion has the lowest form that any start reached. Other isomers weren't searched for, and may lie lower. Thresholds of attachment aren't checked against measurements."], "members": [{"member": "e⁻ + NH2 → NH + H⁻ (X = H)", "ωB97M-V": 3.19, "PBE0-D3(BJ)": 3.32, "r²SCAN-D4": 3.28, "B2GP-PLYP-D3(BJ)": 3.38, "CCSD(T)": 3.22}, {"member": "e⁻ + NCl2 → NCl + Cl⁻ (X = Cl)", "ωB97M-V": -1.63, "PBE0-D3(BJ)": -1.53, "r²SCAN-D4": -1.58, "B2GP-PLYP-D3(BJ)": -1.68, "CCSD(T)": -1.64}, {"member": "e⁻ + NBr2 → NBr + Br⁻ (X = Br)", "ωB97M-V": -1.74, "PBE0-D3(BJ)": -1.65, "r²SCAN-D4": -1.69, "B2GP-PLYP-D3(BJ)": -1.72, "CCSD(T)": -1.74}, {"member": "e⁻ + NI2 → NI + I⁻ (X = I)", "ωB97M-V": -1.75, "PBE0-D3(BJ)": -1.66, "r²SCAN-D4": -1.72, "B2GP-PLYP-D3(BJ)": -1.64, "CCSD(T)": -1.69}], "agreement": {"margin": 0.05, "all methods": {"on_each_member's_sign": {"agree": 4, "disagree": 0}, "on_each_pair's_order": {"agree": 3, "disagree": 0, "too_close_to_tell": 3}}, "PBE0-D3(BJ) against ωB97M-V": {"on_each_member's_sign": {"agree": 4, "disagree": 0}, "on_each_pair's_order": {"agree": 5, "disagree": 0, "too_close_to_tell": 1}, "mean_difference": 0.102, "mean_absolute_difference_as_percent_of_the_mean_size": 4.9, "mean_absolute_difference_in_changes_between_members_as_percent_of_their_mean_size": 0.9}, "r²SCAN-D4 against ωB97M-V": {"on_each_member's_sign": {"agree": 4, "disagree": 0}, "on_each_pair's_order": {"agree": 5, "disagree": 0, "too_close_to_tell": 1}, "mean_difference": 0.055, "mean_absolute_difference_as_percent_of_the_mean_size": 2.6, "mean_absolute_difference_in_changes_between_members_as_percent_of_their_mean_size": 1.2}, "B2GP-PLYP-D3(BJ) against ωB97M-V": {"on_each_member's_sign": {"agree": 4, "disagree": 0}, "on_each_pair's_order": {"agree": 3, "disagree": 0, "too_close_to_tell": 3}, "mean_difference": 0.0675, "mean_absolute_difference_as_percent_of_the_mean_size": 4.5, "mean_absolute_difference_in_changes_between_members_as_percent_of_their_mean_size": 5.4}, "CCSD(T) against ωB97M-V": {"on_each_member's_sign": {"agree": 4, "disagree": 0}, "on_each_pair's_order": {"agree": 4, "disagree": 0, "too_close_to_tell": 2}, "mean_difference": 0.02, "mean_absolute_difference_as_percent_of_the_mean_size": 1.2, "mean_absolute_difference_in_changes_between_members_as_percent_of_their_mean_size": 1.6}}}, {"quantity": "the threshold at 0 K of dissociative ionisation, in eV", "methods_and_checks": ["A threshold is the least energy that an electron has to bring for the parts at rest, with no barrier or resonance calculated, and a negative one means that the step gives out energy. Single points in PySCF, in a triple-zeta basis with diffuse functions (quadruple zeta for CCSD(T)), on ωB97X-D3(BJ) structures, with a shared spin–orbit shift and, unless the value is vertical, zero-point energy. A member may never have been made. Each ion has the lowest form that any start reached. Other isomers weren't searched for, and may lie lower. The check that follows covers only the members that are marked as within it. On 16 measured thresholds of dissociative ionisation (of halomethanes, three hydrides and three carbonyls), ωB97M-V is off by a mean of 0.25 eV (2.1%), which passes the limit of 3% that was set beforehand, as do its trends."], "members": [{"member": "e⁻ + NH2 → NH⁺ + H + 2 e⁻ (X = H)", "note": "The methods disagree on the spin of NH⁺: the quartet is lower in PBE0-D3(BJ) and r²SCAN-D4, by up to 0.21 eV. The relaxed NH⁺ is taken as the doublet in every method. In the reference determinant of CCSD(T), NH⁺ is a mixture of spins (⟨S²⟩ is 1.07, against 0.75 for a pure doublet), which makes CCSD(T) less sure.", "ωB97M-V": 17.4, "PBE0-D3(BJ)": 17.6, "r²SCAN-D4": 17.59, "B2GP-PLYP-D3(BJ)": 17.41, "CCSD(T)": 17.42}, {"member": "e⁻ + NCl2 → NCl⁺ + Cl + 2 e⁻ (X = Cl)", "ωB97M-V": 12.77, "PBE0-D3(BJ)": 13.0, "r²SCAN-D4": 13.01, "B2GP-PLYP-D3(BJ)": 12.68, "CCSD(T)": 12.65}, {"member": "e⁻ + NBr2 → NBr⁺ + Br + 2 e⁻ (X = Br)", "note": "In the reference determinant of B2GP-PLYP-D3(BJ), NBr⁺ is a mixture of spins (⟨S²⟩ is 1.01, against 0.75 for a pure doublet), which makes B2GP-PLYP-D3(BJ) less sure.", "ωB97M-V": 11.96, "PBE0-D3(BJ)": 12.23, "r²SCAN-D4": 12.26, "B2GP-PLYP-D3(BJ)": 12.12, "CCSD(T)": 11.87}, {"member": "e⁻ + NI2 → NI⁺ + I + 2 e⁻ (X = I)", "note": "In ωB97M-V, NI⁺ is a mixture of spins (⟨S²⟩ is 0.95, against 0.75 for a pure doublet), and no energy is corrected for that.", "ωB97M-V": 11.0, "PBE0-D3(BJ)": 11.21, "r²SCAN-D4": 11.17, "B2GP-PLYP-D3(BJ)": 11.25, "CCSD(T)": 10.87}], "agreement": {"margin": 0.05, "all methods": {"on_each_member's_sign": {"agree": 4, "disagree": 0}, "on_each_pair's_order": {"agree": 6, "disagree": 0}}, "PBE0-D3(BJ) against ωB97M-V": {"on_each_member's_sign": {"agree": 4, "disagree": 0}, "on_each_pair's_order": {"agree": 6, "disagree": 0}, "mean_difference": 0.228, "mean_absolute_difference_as_percent_of_the_mean_size": 1.7, "mean_absolute_difference_in_changes_between_members_as_percent_of_their_mean_size": 1.1}, "r²SCAN-D4 against ωB97M-V": {"on_each_member's_sign": {"agree": 4, "disagree": 0}, "on_each_pair's_order": {"agree": 6, "disagree": 0}, "mean_difference": 0.225, "mean_absolute_difference_as_percent_of_the_mean_size": 1.7, "mean_absolute_difference_in_changes_between_members_as_percent_of_their_mean_size": 2.2}, "B2GP-PLYP-D3(BJ) against ωB97M-V": {"on_each_member's_sign": {"agree": 4, "disagree": 0}, "on_each_pair's_order": {"agree": 6, "disagree": 0}, "mean_difference": 0.0825, "mean_absolute_difference_as_percent_of_the_mean_size": 1.0, "mean_absolute_difference_in_changes_between_members_as_percent_of_their_mean_size": 5.8}, "CCSD(T) against ωB97M-V": {"on_each_member's_sign": {"agree": 4, "disagree": 0}, "on_each_pair's_order": {"agree": 6, "disagree": 0}, "mean_difference": -0.08, "mean_absolute_difference_as_percent_of_the_mean_size": 0.7, "mean_absolute_difference_in_changes_between_members_as_percent_of_their_mean_size": 2.4}}}, {"quantity": "the threshold at 0 K of dissociative attachment, with the electron on what remains, in eV", "methods_and_checks": ["A threshold is the least energy that an electron has to bring for the parts at rest, with no barrier or resonance calculated, and a negative one means that the step gives out energy. Single points in PySCF, in a triple-zeta basis with diffuse functions (quadruple zeta for CCSD(T)), on ωB97X-D3(BJ) structures, with a shared spin–orbit shift and, unless the value is vertical, zero-point energy. A member may never have been made. Each ion has the lowest form that any start reached. Other isomers weren't searched for, and may lie lower. Thresholds of attachment aren't checked against measurements."], "members": [{"member": "e⁻ + NH2 → NH⁻ + H (X = H)", "ωB97M-V": 3.65, "PBE0-D3(BJ)": 3.68, "r²SCAN-D4": 3.66, "B2GP-PLYP-D3(BJ)": 3.64, "CCSD(T)": 3.63}, {"member": "e⁻ + NCl2 → NCl⁻ + Cl (X = Cl)", "note": "In ωB97M-V the form found of NCl⁻ lies 0.07 eV above N and Cl⁻, so it's at best metastable, and a loose complex of those would be lower.", "ωB97M-V": 1.28, "PBE0-D3(BJ)": 1.42, "r²SCAN-D4": 1.44, "B2GP-PLYP-D3(BJ)": 1.2, "CCSD(T)": 1.22}, {"member": "e⁻ + NBr2 → NBr⁻ (as loosely held pieces) + Br (X = Br)", "note": "NBr⁻ has 1 stretched or broken N–Br bond (2.95 Å). Without the long bond, its pieces are N (Hirshfeld charge -0.15) and Br (Hirshfeld charge -0.85). So this value isn't comparable with an intact ion's.", "ωB97M-V": 0.24, "PBE0-D3(BJ)": 0.53, "r²SCAN-D4": 0.49, "B2GP-PLYP-D3(BJ)": 0.23, "CCSD(T)": 0.2}, {"member": "e⁻ + NI2 → NI⁻ (as loosely held pieces) + I (X = I)", "note": "NI⁻ has 1 stretched or broken N–I bond (3.10 Å). Without the long bond, its pieces are N (Hirshfeld charge -0.16) and I (Hirshfeld charge -0.84). So this value isn't comparable with an intact ion's.", "ωB97M-V": -0.32, "PBE0-D3(BJ)": -0.02, "r²SCAN-D4": -0.08, "B2GP-PLYP-D3(BJ)": -0.2, "CCSD(T)": -0.22}], "agreement": {"margin": 0.05, "all methods": {"on_each_member's_sign": {"agree": 3, "disagree": 0, "too_close_to_tell": 1}, "on_each_pair's_order": {"agree": 6, "disagree": 0}}, "PBE0-D3(BJ) against ωB97M-V": {"on_each_member's_sign": {"agree": 3, "disagree": 0, "too_close_to_tell": 1}, "on_each_pair's_order": {"agree": 6, "disagree": 0}, "mean_difference": 0.19, "mean_absolute_difference_as_percent_of_the_mean_size": 13.8, "mean_absolute_difference_in_changes_between_members_as_percent_of_their_mean_size": 7.4}, "r²SCAN-D4 against ωB97M-V": {"on_each_member's_sign": {"agree": 4, "disagree": 0}, "on_each_pair's_order": {"agree": 6, "disagree": 0}, "mean_difference": 0.165, "mean_absolute_difference_as_percent_of_the_mean_size": 12.0, "mean_absolute_difference_in_changes_between_members_as_percent_of_their_mean_size": 6.2}, "B2GP-PLYP-D3(BJ) against ωB97M-V": {"on_each_member's_sign": {"agree": 4, "disagree": 0}, "on_each_pair's_order": {"agree": 6, "disagree": 0}, "mean_difference": 0.005, "mean_absolute_difference_as_percent_of_the_mean_size": 4.0, "mean_absolute_difference_in_changes_between_members_as_percent_of_their_mean_size": 4.6}, "CCSD(T) against ωB97M-V": {"on_each_member's_sign": {"agree": 4, "disagree": 0}, "on_each_pair's_order": {"agree": 6, "disagree": 0}, "mean_difference": -0.005, "mean_absolute_difference_as_percent_of_the_mean_size": 4.0, "mean_absolute_difference_in_changes_between_members_as_percent_of_their_mean_size": 3.9}}}]}